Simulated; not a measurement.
{"formula": "Ba3Bi4O", "space_group": "P2_1/c", "property": "orbital make-up of the electronic states", "method": {"name": "r²SCAN+rVV10, with Löwdin's projections of the states", "program": "our DFT code", "known_error": "In our tests on 61 crystals, our DFT code and VASP agreed within 0.05 eV on a centre and 1 point on a share nine times in ten, but another choice of orbitals often changes a share by 10 to 60% of itself, and typically moves a centre by 0.1 eV, or by 0.3 for an early metal's d and 0.7 for a metal's p."}, "notes": ["Our DFT code projects the states on free atoms' orbitals, made orthogonal by Löwdin's method, and our own script averages over energy, so counts and shares are approximate.", "A shell's centre is the mean energy of the middle 80% of its filled states, over all its element's atoms, and its marks are the means around their 10% and 90% points. Its count includes its share of the bonds, so a formally empty shell has one too.", "What a shell has below the lowest energy that is counted, as in the 2s bands of N, O and F, is left out, so its count can be short.", "Energies are from the valence-band top, and states are counted down to −12 eV, or −17 for Ba 5p and Bi 6s. A shell may have gaps between its marks, so its centre is a mean and needn't be a level. Weight in a distant band can pull a mark far out, and the centre too.", "The shares of the highest filled and the lowest empty state are means over any states that are degenerate with them. Those within 0.3 eV can differ, since a flatter band nearby can outweigh that state.", "The rest of the states lies in shells that aren't named, such as most elements' outer s, or in no orbital, as between the atoms. Most metals' empty p shells aren't projected on, so their neighbours' counts and shares take in part of that weight.", "The empty d shell of Ba is projected on for the shares, and not for the counts.", "The d shell of Ba is wide enough to take in part of the neighbours' states, so its weight in the filled states can be too high.", "These states are calculated without spin–orbit coupling, which would split Ba 5p and Bi 6p, and could mix or swap the make-up of the band edges.", "The remaining notes are on the crystal's structure and ground state.", "The ground state's band edges weren't searched for again with spin–orbit coupling, so its gap with that may be too wide. The ground state's two gaps alone don't show whether spin–orbit coupling has inverted the bands.", "Without spin–orbit coupling, the gap in r²SCAN+rVV10 of a compound of Pb, Bi or Po can be far wider than the real one, as it is in PbTe and Bi₂Te₃."], "values": {"filled_shells": {"Ba 5p": {"electrons_per_atom": 5.9, "centre_eV": -13.24, "lower_mark_eV": -13.6, "upper_mark_eV": -12.4}, "Bi 6s": {"electrons_per_atom": 1.9, "centre_eV": -10.4, "lower_mark_eV": -12.0, "upper_mark_eV": -7.8}, "Bi 6p": {"electrons_per_atom": 3.7, "centre_eV": -1.88, "lower_mark_eV": -4.0, "upper_mark_eV": -0.5}, "O 2p": {"electrons_per_atom": 5.2, "centre_eV": -2.89, "lower_mark_eV": -3.1, "upper_mark_eV": -2.6}}, "shares_within_0.3_eV_of_the_valence_band_top_percent": {"Bi 6p": 74, "Ba 5d": 17, "Bi 6s": 3, "O 2p": 1, "the rest": 5}, "shares_within_0.3_eV_of_the_conduction_band_bottom_percent": {"Bi 6p": 66, "Ba 5d": 18, "Bi 6s": 9, "O 2p": 1, "the rest": 7}, "shares_of_the_highest_filled_state_percent": {"Bi 6p": 74, "Ba 5d": 17, "Bi 6s": 3, "O 2p": 2, "the rest": 5}, "shares_of_the_lowest_empty_state_percent": {"Bi 6p": 65, "Ba 5d": 17, "Bi 6s": 11, "the rest": 6}}, "structure": {"cell": {"a": 7.195, "b": 13.125, "c": 13.032, "beta": 112.5}, "sites": [["Ba", "4e", 0.1199, 0.0431, 0.2179], ["Ba", "4e", 0.2938, 0.2444, 0.9664], ["Ba", "4e", 0.3016, 0.5539, 0.0489], ["Bi", "4e", 0.1449, 0.1628, 0.68], ["Bi", "4e", 0.2218, 0.6661, 0.554], ["Bi", "4e", 0.2254, 0.7428, 0.775], ["Bi", "4e", 0.4288, 0.4861, 0.3584], ["O", "4e", 0.3333, 0.0793, 0.4144]], "relaxed_in": "r²SCAN+rVV10", "starting_structure": "a guess, made by putting other elements into another crystal's structure, and relaxing or resizing it with learned potentials"}, "ground_state": {"method": "r²SCAN+rVV10", "program": "our DFT code", "energy_above_hull_meV_per_atom": 0, "magnetic_order": "none"}, "notes_on_the_results": {"notes": ["The highest energy at which Ba 5p holds most of the states is −12.32 eV, and the next band begins 0.30 eV above that."]}, "run_times": {"this_property": ["Our DFT code, r²SCAN+rVV10 single point with density of states, 2 runs (32 atoms, 36 k-points, 200-point k-mesh for the density of states): 3.9 to 4.0 min each on 16 vCPUs (AMD EPYC).", "Of these, the runs added for the analysis of the shells (methods run: r²SCAN+rVV10) used 62 vCPU-minutes.", "Of these, the runs added for the analysis of the band edges (methods run: r²SCAN+rVV10) used 64 vCPU-minutes.", "A calculation may also rest on runs that weren't added for it."]}}